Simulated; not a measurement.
{"formula": "Mg2Ga8Al", "space_group": "P4/mmm", "property": "plasma frequency and Fermi velocity", "method": {"name": "r²SCAN", "program": "The DFT code and BoltzTraP2 26.3.1", "known_error": "In our tests on 28 metals, its plasma frequencies missed the measured ones by 13% in the median and were mostly too high, most of all in the magnets Fe and FeSn, at 1.7 and 2.6 times the measured."}, "notes": ["BoltzTraP2 interpolated the bands from 676 irreducible k-points. The sums over the Fermi surface are at 300 K, without spin–orbit coupling. The plasma frequency is Drude's, unscreened. All electrons are taken to have one mean free path λ, which isn't calculated. Correlations that make electrons heavier are left out."], "structure": {"cell": {"a": 4.091, "c": 11.937}, "sites": [["Mg", "2g", 0, 0, 0.3275], ["Ga", "2e", 0, 0.5, 0.5], ["Ga", "2h", 0.5, 0.5, 0.317], ["Ga", "4i", 0, 0.5, 0.1484], ["Al", "1a", 0, 0, 0]], "relaxed_in": "r²SCAN", "starting_structure": "a calculated one from the Alexandria database"}, "values": {"plasma_frequency_eV": 8.07, "rms_fermi_velocity_1e5_m_per_s": 11.6, "resistivity_times_mean_free_path_1e-16_ohm_m2": 9.26, "lowest_plasma_frequency_eV": 7.37, "highest_plasma_frequency_eV": 8.4, "resistivity_times_mean_free_path_along_best_axis_1e-16_ohm_m2": 8.7, "resistivity_times_mean_free_path_along_worst_axis_1e-16_ohm_m2": 10.6}, "ground_state": {"method": "r²SCAN", "program": "dft", "energy_above_hull_meV_per_atom": 90, "magnetic_order": "none"}, "notes_on_the_results": {"notes": ["The plasma frequency is 8.40 eV in the ab plane and 7.37 along c, with a root mean square of 8.07. On their own k-mesh, these sums have 0.33 states per eV and atom at the Fermi level.", "The resistivity times λ is 8.70 × 10⁻¹⁶ Ω m² in the ab plane and 10.6 along c, with a harmonic mean of 9.26."]}, "run_times": {"this_property": ["r²SCAN single point with band energies (11 atoms, 256 k-points, bands at 50 k-points): 21 s on 4 vCPUs (AMD EPYC).", "r²SCAN single point with band energies, 6 runs (11 atoms, 256 k-points): from 10 s (bands at 112 k-points) to 19 s (bands at 320 k-points) on 16 vCPUs (AMD EPYC), summing to 84 s.", "BoltzTraP2, band interpolation and Boltzmann transport, 4 runs (11 atoms, 10 bands): from 15 s (270 irreducible k-points) to 17 s (676 irreducible k-points) on 4 vCPUs (AMD EPYC), summing to 65 s.", "Together these used 28 vCPU-minutes."]}}